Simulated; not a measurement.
{"formula": "MgZnSe2", "space_group": "Pmn2_1", "property": "Pockels effect", "method": {"name": "r²SCAN perturbation theory for χ⁽²⁾, the Raman tensors and the Born charges, and r²SCAN+rVV10 finite displacements for the vibrations at Γ, in a clamped cell at 0 K and at low optical frequency", "program": "The DFT code, with our own scripts for combining those by Veithen, Gonze and Ghosez's formula", "known_error": "In our tests on ten bulk crystals with gaps over 1.5 eV in r²SCAN, a main entry was typically 16% from the measured one and 0.6 to 1.3 times it, but three or four times off against films of AlN and GaN, and other entries were rougher."}, "notes": ["r is in Voigt's notation, with x, y and z along a, b and c. Symmetry gives the entries that aren't listed, and all change sign in the inverted crystal.", "Each largest value is over all polarisations of the light and directions of the field. The field's sense, which isn't given, is the one that makes r positive, and its parts' signs follow that.", "A field E changes the refractive index n by −n³rE/2.", "The remaining notes are on the crystal's structure and ground state.", "The gap in r²SCAN+rVV10 is typically 20 to 30% too narrow, by our tests."], "structure": {"cell": {"a": 4.079, "b": 7.131, "c": 6.657}, "sites": [["Mg", "2a", 0, 0.0864, 0], ["Zn", "2a", 0, 0.4209, 0.499], ["Se", "2a", 0, 0.0958, 0.6168], ["Se", "2a", 0, 0.4262, 0.129]], "relaxed_in": "r²SCAN+rVV10", "starting_structure": "a calculated one from the Alexandria database"}, "values": {"largest_r_pm_per_V": 1.16, "largest_n3r_pm_per_V": 14.0, "largest_n3r_over_the_permittivity_along_the_field_pm_per_V": 1.7, "of_the_largest_r": {"light_polarised": "along c", "field": "along c", "electrons_part_pm_per_V": 1.49, "ions_part_pm_per_V": -0.33, "clamped_permittivity_along_the_field": 8.23, "vibrations_that_give_most": [{"frequency_cm-1": 279, "part_pm_per_V": -0.41, "kinetic_energy": "76% on Mg and 24% on Se"}, {"frequency_cm-1": 81, "part_pm_per_V": 0.15, "kinetic_energy": "60% on Se, 26% on Zn and 13% on Mg"}]}, "r_pm_per_V": {"r33": 1.16, "r13": -0.92, "r51": -0.9, "r23": -0.57, "r42": -0.57}, "electrons_parts_pm_per_V": {"r33": 1.49, "r13": -0.86, "r51": -0.85, "r23": -0.66, "r42": -0.64}, "ions_parts_pm_per_V": {"r33": -0.33, "r13": -0.06, "r51": -0.05, "r23": 0.09, "r42": 0.07}, "refractive_indices_for_light_polarised": {"along a": 2.28, "along b": 2.254, "along c": 2.296}}, "ground_state": {"method": "r²SCAN+rVV10", "program": "dft", "energy_above_hull_meV_per_atom": 27, "magnetic_order": "none"}, "notes_on_the_results": {"notes": ["The electrons' response keeps r²SCAN's own gap, which is about 2.6 eV on its k-mesh, though a mesh can miss the band edges. The cell is clamped, as above its acoustic resonances, so the part that a piezoelectric strain adds is left out.", "The product n³r is largest for about the same light and field as r.", "The ratio of n³r to the clamped permittivity along the field is largest for about the same light and field as r."]}, "run_times": {"this_property": ["r²SCAN DFPT Raman tensors and χ⁽²⁾ with their ground state (8 atoms, 96 k-points, 360-point k-mesh for the density and further k-points of its own for the field's response): 2.7 min on 16 vCPUs (AMD EPYC).", "r²SCAN+rVV10 finite-difference Γ-point phonons with their ground state (8 atoms, 90 k-points): 50 s on 16 vCPUs (AMD EPYC).", "r²SCAN DFPT permittivity and Born charges with their ground state (8 atoms, 90 k-points, further k-points of its own for the field's response): 33 s on 16 vCPUs (AMD EPYC).", "Together these used 65 vCPU-minutes."]}}